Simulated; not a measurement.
{"formula": "Sr2FeWO6", "space_group": "P-1", "property": "relaxed structure and formation energy", "method": {"name": "r²SCAN+U (U = 2.5 eV on Fe and 3 eV on W)", "program": "dft", "known_error": "On oxides and halides with a U in our tests, it missed measured formation enthalpies by 0.03 eV per atom and volumes by 1% on average. Its competing phases and elements may have used one too. Put on one zero, their energies agreed within 0.13 meV per atom in nine of ten, but about one magnetic run in fifty ended in another state."}, "notes": ["A learned potential took the relaxation's first steps, and DFT finished it. No distortion of lower symmetry was looked for, except any that an order of spins or orbitals brings, so the crystal may be unstable against one.", "The values with spin–orbit coupling rest on a further run, with no atom moved and the spins started along c. All the others leave it out.", "The hull is built from a list of measured and predicted phases of these elements, in the same method. Most of those were relaxed by a learned potential and then loosely by DFT, which in a few left the potential's cell as it was.", "The energies of the metals with a U, and of O₂, F₂ and Cl₂, each have a shift that is fitted to measured formation enthalpies.", "A label such as Sr1 counts that element's sites, in the structure's order.", "The formation energy is relative to fcc Sr (ferromagnetic in r²SCAN, unlike the real metal; the moments lower that metal by about 8 meV per Sr atom), Fe's fitted energy, W's fitted energy and O₂'s fitted energy.", "Its gap is called direct or indirect in the zone of the magnetic cell, which is twice as large as the crystal's primitive cell and folds its bands.", "The formation energy isn't corrected for spin–orbit coupling.", "In our tests on oxides, the gap in r²SCAN with a U missed measured ones by 0.5 eV on average, and was about as often too wide as too narrow.", "r²SCAN+U can choose the wrong magnetic order, or give one to a crystal that really has none."], "caution": "Some of these results are doubtful; see the notes after them.", "values": {"formation_energy_eV_per_atom": -2.677, "energy_above_hull_meV_per_atom": 0, "band_gap_eV": 1.71, "gap_is_direct": false, "least_direct_gap_eV": 1.78, "density_g_per_cm3": 6.7, "volume_Å3_per_atom": 12.66, "magnetic_order": "antiferromagnetic", "kind_of_order_is_decided_in_this_method": true, "net_moment_μB_per_formula_unit": 0.0, "band_gap_with_spin_orbit_eV": 1.68, "dimensions_of_bonding": 3, "is_polar": false, "nearest_neighbours_Å": {"W–O": 1.89, "Fe–O": 2.04, "Sr–O": 2.53}, "neighbours": {"Sr1": "12 O at 2.53 to 3.18 Å [distorted SrO₁₂ cuboctahedron]", "Sr2": "11 O at 2.55 to 3.06 Å [1 more O at 3.15 Å]", "Fe1 and Fe2": "6 O at 2.04 to 2.15 Å [FeO₆ octahedron]", "W": "6 O at 1.89 to 1.95 Å [WO₆ octahedron]", "O1 and O2": "1 W at 1.90 to 1.94 Å, 1 Fe at 2.05 to 2.14 Å (W–O–Fe 158 to 163°) and 4 Sr (2 at 2.57 to 2.63 and 2 at 3.02 to 3.16 Å)", "O3 and O4": "1 W at 1.92 Å, 1 Fe at 2.15 Å (W–O–Fe 170 to 173°) and 4 Sr at 2.65 to 2.96 Å", "O5": "1 W at 1.95 Å, 1 Fe at 2.04 Å (W–O–Fe 161°) and 3 Sr (1 at 2.55, 1 at 2.73 and 1 at 2.92 Å)", "O6": "1 W at 1.89 Å, 1 Fe at 2.14 Å (W–O–Fe 158°) and 3 Sr (1 at 2.53, 1 at 2.68 and 1 at 3.04 Å)"}, "shortest_distances_of_other_pairs_Å": {"Sr–W": 3.42, "Sr–Fe": 3.43, "Sr–Sr": 3.91, "Fe–W": 3.92}, "lowest_mixture_of_other_formulas": [{"formula": "Sr5Fe3W2O15", "space_group": "C2/m", "share_of_atoms": 0.625, "formation_energy_eV_per_atom": -2.631, "structure_is_by_analogy": true}, {"formula": "Sr7W4O19", "space_group": "C2/m", "share_of_atoms": 0.25, "formation_energy_eV_per_atom": -2.918, "structure_is_from": "the Materials Project"}, {"formula": "SrWO4", "space_group": "I4_1/a", "share_of_atoms": 0.1, "formation_energy_eV_per_atom": -2.828, "structure_is_from": "the Materials Project"}, {"formula": "Fe", "share_of_atoms": 0.025}], "energy_above_that_mixture_meV_per_atom": -20}, "measured": ["Measured on Sr2FeWO6 (P21/c): volume 12.57 Å³/atom (diffraction)."], "structure": {"cell": {"a": 5.578, "b": 5.693, "c": 9.709, "alpha": 89.21, "beta": 73.24, "gamma": 60.29}, "sites": [["Sr", "2i", 0.2516, 0.3795, 0.1265], ["Sr", "2i", 0.2516, 0.8745, 0.6219], ["Fe", "1a", 0, 0, 0], ["Fe", "1g", 0, 0.5, 0.5], ["W", "2i", 0.495, 0.2479, 0.7515], ["O", "2i", 0.211, 0.1439, 0.8463], ["O", "2i", 0.2294, 0.6526, 0.3475], ["O", "2i", 0.2659, 0.5912, 0.8802], ["O", "2i", 0.287, 0.0929, 0.3793], ["O", "2i", 0.2732, 0.4173, 0.6194], ["O", "2i", 0.299, 0.9139, 0.1165]], "relaxed_in": "r²SCAN+U (U = 2.5 eV on Fe and 3 eV on W)", "before_relaxation": {"source": "a calculated one from the Materials Project", "space_group": "P-1", "cell": {"a": 5.663, "b": 5.747, "c": 9.853, "alpha": 88.96, "beta": 73.31, "gamma": 60.49}, "sites": [["Sr", "2i", 0.2491, 0.3779, 0.1268], ["Sr", "2i", 0.2505, 0.8719, 0.6236], ["Fe", "1a", 0, 0, 0], ["Fe", "1g", 0, 0.5, 0.5], ["W", "2i", 0.4966, 0.247, 0.7513], ["O", "2i", 0.2055, 0.1502, 0.8451], ["O", "2i", 0.2184, 0.6596, 0.3453], ["O", "2i", 0.2553, 0.6029, 0.8686], ["O", "2i", 0.2695, 0.109, 0.3667], ["O", "2i", 0.3025, 0.3919, 0.6062], ["O", "2i", 0.3188, 0.8938, 0.1045]]}}, "notes_on_the_results": {"notes": ["Through its 12 O, Sr1 shares faces with 6 Sr, 4 Fe and 4 W, and corners with 12 Sr. Through its 11 O, Sr2 shares faces with 5 Sr, 3 Fe and 3 W, edges with 1 Sr, 1 Fe and 1 W, and corners with 10 Sr. Through its 6 O, Fe1 shares faces with 8 Sr, and corners with 6 W. Through its 6 O, Fe2 shares faces with 6 Sr, edges with 2 Sr, and corners with 6 W. Through its 6 O, W shares faces with 7 Sr, an edge with 1 Sr, and corners with 6 Fe.", "Another structure of this formula, a measured one (COD 1531102) in space group P2_1/c, lies 1 meV per atom above the crystal, which counts as a tie, and has nearly the same volume.", "The lowest calculated mixture of competing phases rests on the fitted energy of Fe, with which that metal's compounds are usually off by 0.1 eV for each of its atoms, and seldom by over 0.3. Alloys and other metal-rich compounds of Fe are left out in r²SCAN+U, and one of them might lower the mixture.", "Occupations of the d shells' natural orbitals, out of 1 for each spin, with U = 2.5 eV on Fe and 3 eV on W: Fe1, majority 1.00 × 2, 0.99 × 3 and minority 0.95, 0.13, 0.09, 0.05, 0.04; Fe2, majority 1.00 × 2, 0.99 × 3 and minority 0.95, 0.13, 0.09, 0.05, 0.04; W, 0.40, 0.39, 0.36, 0.35 × 2 in both spins.", "The electrons with a U may settle in several states, and this is the lowest that a search found in this cell."]}, "run_times": {"relaxation_and_ground_state": ["The learned potential PET-OMat, first guess at the structure, which DFT may not use (20 atoms): 11 s on 4 vCPUs (AMD EPYC).", "r²SCAN+U single point, 17 runs (spin-polarised): from 9 s (20 atoms, 32 k-points, light settings) to 37 s (40 atoms, 16 k-points, light settings) on 16 vCPUs (AMD EPYC), summing to 6.7 min.", "r²SCAN+U single point (20 atoms, 32 k-points, light settings): 13 s on 4 vCPUs (AMD EPYC).", "r²SCAN+U search for the lowest filling of the orbitals (20 atoms, 12 k-points, spin-polarised, light settings): 2.5 min on 4 vCPUs (AMD EPYC).", "r²SCAN+U search for the lowest filling of the orbitals (40 atoms, 8 k-points, spin-polarised, light settings): 24 s on 16 vCPUs (AMD EPYC).", "r²SCAN+U relaxation, 4 runs (spin-polarised): from 55 s (20 atoms, 168 k-points, 2 steps) to 2.1 min (40 atoms, 84 k-points, 6 steps) on 16 vCPUs (AMD EPYC), summing to 5.2 min.", "r²SCAN+U single point with band energies, 5 runs (40 atoms, spin-polarised): from 26 s (12 k-points, bands at 15 k-points) to 2.3 min (84 k-points, bands at 107 k-points) on 16 vCPUs, summing to 7.0 min.", "r²SCAN+U+SOC single point with band energies (40 atoms, 12 k-points, bands at 15 k-points): 8.5 min on 16 vCPUs (AMD EPYC).", "Together these used 7.6 vCPU-hours."]}}